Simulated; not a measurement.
{"formula": "CaMnF5", "space_group": "C2/c", "property": "altermagnetism and spin splitting", "method": {"name": "r²SCAN+U (U = 1.7 eV on Mn)", "program": "dft", "known_error": "Its classing of a given order agreed with a second analysis for all 137 antiferromagnets in our tests, and r²SCAN overstated the largest splitting by 40% in the one metal that we set against photoemission (Yang et al., arXiv:2405.12575)."}, "notes": ["A mean splitting is over a k-mesh with points where symmetry allows no splitting, which in our tests made it typically 5% too low, and can hide most of a small one.", "The remaining notes are on the crystal's structure and ground state.", "In our tests on five chlorides and bromides, the gap in r²SCAN with a U was up to 1.5 eV too narrow. We have tested no fluoride, whose gap may be several eV too narrow.", "r²SCAN+U can choose the wrong magnetic order, or give one to a crystal that really has none."], "structure": {"cell": {"a": 9.009, "b": 6.376, "c": 7.877, "beta": 116.19}, "sites": [["Ca", "4e", 0, 0.4552, 0.25], ["Mn", "4a", 0, 0, 0], ["F", "4e", 0, 0.0946, 0.25], ["F", "8f", 0.0104, 0.2971, 0.9682], ["F", "8f", 0.2253, 0.0163, 0.6167]], "relaxed_in": "r²SCAN+U (U = 1.7 eV on Mn)", "starting_structure": "a calculated one from the Materials Project"}, "values": {"is_altermagnet": true, "largest_spin_moment_within_a_sphere_μB": 3.25, "wave_type": "d", "mean_splitting_in_the_top_1_eV_of_filled_states_eV": 0.004, "mean_splitting_in_the_bottom_1_eV_of_empty_states_eV": 0.004, "largest_splitting_in_those_filled_states_eV": 0.012, "is_clearly_below_other_sorts_of_order": false, "best_other_order_less_best_altermagnet_meV_per_magnetic_atom": null}, "ground_state": {"method": "r²SCAN+U", "program": "dft", "energy_above_hull_meV_per_atom": 0, "magnetic_order": "antiferromagnetic"}, "notes_on_the_results": {"notes": ["In the calculated order, spins are opposed in all of the Mn–Mn pairs at 3.94 Å and in half at 5.51 Å. The real crystal's pattern can be another.", "It is an altermagnet, of d-wave type. No translation or inversion takes one spin's atoms to the other's, but a twofold rotation does. So the two spins' bands are split, with a sign that changes across two surfaces through Γ. Of the orders that were searched, the best that isn't an altermagnet came out no higher than it. That compares the best order of each sort on the structure and k-points of the search's rougher runs, and so leaves out what each gains by relaxing. Some planes of its magnetic atoms lie 5.0 Å apart, and with the spins reversed in every other period across those it would be no altermagnet. With no atom moved, that order came out no higher than it.", "The splittings leave out spin–orbit coupling, and are between each band and the same band of the other spin at its k-point. The largest splitting found in the top 1 eV of the filled states is 0.012 eV, between −0.08 and −0.06 eV from the valence top, at a point near k = (0.33, 0.33, −0.33). Bands are paired in order of energy, which understates a splitting where they cross. Here k is in the reciprocal axes of the conventional cell."]}, "run_times": {"this_property": ["r²SCAN+U single point (14 atoms, 48 k-points, spin-polarised): 25 s on 4 vCPUs (AMD EPYC).", "r²SCAN+U single point (28 atoms, 24 k-points, spin-polarised): 16 s on 16 vCPUs (AMD EPYC).", "Together these used 5.9 vCPU-minutes."]}}